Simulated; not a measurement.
{"formula": "CsGaSb2", "space_group": "C2/c", "property": "orbital make-up of the electronic states", "method": {"name": "r²SCAN+rVV10, with Löwdin's projections of the states", "program": "our DFT code", "known_error": "In our tests on 61 crystals, our DFT code and VASP agreed within 0.05 eV on a centre and 1 point on a share nine times in ten, but another choice of orbitals often changes a share by 10 to 60% of itself, and typically moves a centre by 0.1 eV, or by 0.3 for an early metal's d and 0.7 for a metal's p."}, "notes": ["Our DFT code projects the states on free atoms' orbitals, made orthogonal by Löwdin's method, and our own script averages over energy, so counts and shares are approximate.", "A shell's centre is the mean energy of the middle 80% of its filled states, over all its element's atoms, and its marks are the means around their 10% and 90% points. Its count includes its share of the bonds, so a formally empty shell has one too.", "Energies are from the valence-band top, and states are counted down to −17 eV. A shell may have gaps between its marks, so its centre is a mean and needn't be a level. Weight in a distant band can pull a mark far out, and the centre too.", "The shares of the highest filled and the lowest empty state are means over any states that are degenerate with them. Those within 0.3 eV can differ, since a flatter band nearby can outweigh that state.", "The rest of the states lies in shells that aren't named, such as most elements' outer s, or in no orbital, as between the atoms. Most metals' empty p shells aren't projected on, so their neighbours' counts and shares take in part of that weight.", "The empty d shell of Cs isn't projected on, so the other atoms' shares take in part of that weight.", "These states are calculated without spin–orbit coupling, which would split Cs 5p and Sb 5p.", "The remaining notes are on the crystal's structure and ground state.", "With spin–orbit coupling a gap in r²SCAN+rVV10 is usually too narrow, so it needn't be nearer the real one than the gap without."], "caution": "The crystal's structure or ground state is in some doubt; see the notes after the results.", "structure": {"cell": {"a": 6.337, "b": 14.8, "c": 6.39, "beta": 110.94}, "sites": [["Cs", "4e", 0, 0.0965, 0.25], ["Ga", "4e", 0, 0.742, 0.25], ["Sb", "8f", 0.1494, 0.36, 0.1272]], "relaxed_in": "r²SCAN+rVV10", "starting_structure": "a calculated one from the Alexandria database"}, "values": {"filled_shells": {"Cs 5p": {"electrons_per_atom": 5.9, "centre_eV": -9.53, "lower_mark_eV": -10.1, "upper_mark_eV": -9.0}, "Ga 4s": {"electrons_per_atom": 1.2, "centre_eV": -6.69, "lower_mark_eV": -10.9, "upper_mark_eV": -3.7}, "Ga 4p": {"electrons_per_atom": 2.1, "centre_eV": null, "lower_mark_eV": null, "upper_mark_eV": -1.0}, "Sb 5s": {"electrons_per_atom": 1.6, "centre_eV": -9.11, "lower_mark_eV": -11.1, "upper_mark_eV": -4.4}, "Sb 5p": {"electrons_per_atom": 3.5, "centre_eV": -2.48, "lower_mark_eV": -6.4, "upper_mark_eV": -0.8}}, "shares_within_0.3_eV_of_the_valence_band_top_percent": {"Sb 5p": 80, "Ga 4p": 9, "Ga 4s": 2, "Sb 5s": 2, "the rest": 7}, "shares_within_0.3_eV_of_the_conduction_band_bottom_percent": {"Sb 5p": 46, "Ga 4s": 31, "Ga 4p": 6, "Sb 5s": 3, "the rest": 14}, "shares_of_the_highest_filled_state_percent": {"Sb 5p": 87, "Ga 4p": 4, "Ga 4s": 2, "Sb 5s": 1, "the rest": 7}, "shares_of_the_lowest_empty_state_percent": {"Sb 5p": 45, "Ga 4s": 38, "Ga 4p": 2, "the rest": 15}}, "ground_state": {"method": "r²SCAN+rVV10", "program": "our DFT code", "energy_above_hull_meV_per_atom": 26, "magnetic_order": "none"}, "notes_on_the_results": {"notes": ["Part of Ga 4p lies far down, among the s bands, which pull its lower mark down to −10.2 eV, and can pull its centre too, which comes out at −4.03 eV, so neither is given as a value.", "The highest energy at which Cs 5p holds most of the states is −9.02 eV, with no empty range between that and the next filled states.", "The remaining notes are on the crystal's structure and ground state.", "In r²SCAN+rVV10, a gap as narrow as this crystal's is often half the real one, or less."]}, "run_times": {"this_property": ["Our DFT code, r²SCAN+rVV10 single point with density of states (8 atoms, 180 k-points, 10×10×10 k-mesh for the density of states): 59 s on 16 vCPUs (Intel Xeon)."]}}